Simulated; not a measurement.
{"formula": "KLiPbF4", "space_group": "P2_1/m", "property": "refractive index and optical absorption", "method": {"name": "r²SCAN by independent particles, moved to HSE06's gap, without excitons, local fields, phonons or spin–orbit coupling", "program": "dft", "known_error": "In our tests on 54 crystals with direct gaps over 1.2 eV, it missed the refractive index measured below the gap by 3% on average, while Abbe numbers were about a quarter too high, and absorption near the edge was often only half the measured."}, "notes": ["If p, d or f levels of Pb form a band edge, spin–orbit coupling mixes them, which can brighten a weak or forbidden transition, though not one that parity forbids, and can shrink the spread between polarisations.", "The onsets share the error of HSE06's gap. In our tests on ten halides of Tl or Pb, HSE06 without spin–orbit coupling missed the measured gap by 0.3 eV on average, either way.", "In our tests on five halides of Tl or Pb, HSE06's gap with the coupling was 0.4 to 1.0 eV narrower than the measured one.", "Coordinates of k are in the reciprocal axes of the conventional cell.", "The remaining notes are on the crystal's structure and ground state.", "Without spin–orbit coupling, the gap in r²SCAN of a halide of Tl or Pb is typically about 10% too narrow.", "With spin–orbit coupling a gap in r²SCAN is usually too narrow, so it needn't be nearer the real one than the gap without."], "caution": "Some of these results are doubtful; see the notes after them.", "values": {"refractive_index_at_long_wavelengths": 1.59, "electronic_permittivity": 2.54, "refractive_index_at_589_nm": 1.61, "refractive_index_at_589_nm_by_polarisation": {"along b": 1.6, "perpendicular to the ab plane": 1.62, "along a": 1.63}, "birefringence_at_long_wavelengths": 0.027, "birefringence_at_589_nm": 0.028, "abbe_number": 39, "onset_of_direct_absorption_at_1_per_μm_eV": 5.75, "onset_above_band_gap_eV": 0.02, "onset_of_direct_absorption_at_10_per_μm_eV": 5.8, "direct_absorption_at_589_nm_per_μm": 0, "efficiency_of_an_ideal_solar_cell_0.5_μm_thick_by_direct_absorption_percent": 0.0}, "structure": {"cell": {"a": 5.818, "b": 5.633, "c": 7.275, "beta": 108.86}, "sites": [["K", "2e", 0.2147, 0.25, 0.4354], ["Li", "2e", 0.7315, 0.25, 0.797], ["Pb", "2e", 0.2791, 0.25, 0.9548], ["F", "2e", 0.9255, 0.25, 0.0579], ["F", "2e", 0.9344, 0.25, 0.6557], ["F", "4f", 0.476, 0.5046, 0.2308]], "relaxed_in": "r²SCAN", "starting_structure": "a calculated one from the Alexandria database"}, "ground_state": {"method": "r²SCAN", "program": "dft", "energy_above_hull_meV_per_atom": 62, "magnetic_order": "none"}, "notes_on_the_results": {"notes": ["Every transition is moved up by 0.88 eV, which makes the least direct gap 5.75 eV, as in HSE06. That is also its band gap, to within 0.02 eV.", "The transition across r²SCAN's least direct gap, at a point near k = (0.5, 0.37, 0), is weak: its Kane energy 2|p|²/m is 0.94 eV, as a mean over polarisations. The first transition at that point whose mean Kane energy is 1 eV or more lies 0.49 eV higher. But absorption is strong just above that gap, so the transition across the least direct gap doesn't describe the edge.", "Some polarisation reaches 1 per μm at 5.75 eV, and at 6.23 eV all of them do, a spread of 0.48 eV. The first polarisation lies at 4° from a and the last nearly perpendicular to the ab plane, 90° apart.", "Up to 13 eV, the mean ε₂, smoothed by 0.1 eV, has peaks of 1.6 at 6.5 eV, 3.7 at 8.7 eV and 1.7 at 10.4 eV.", "Spin–orbit coupling, which is left out, narrows the least direct gap by 0.38 eV, and may move the onsets by as much."]}, "run_times": {"this_property": ["HSE06 single point with band energies (14 atoms, 24 k-points, bands at 7 k-points): 28 s on 16 vCPUs (Intel Xeon).", "r²SCAN single point with independent-particle optics (14 atoms, 72 k-points, 36-point k-mesh for the optics, 101 bands, k·p interpolation between the k-points): 57 s on 4 vCPUs (Intel Xeon).", "r²SCAN single point with independent-particle optics (14 atoms, 72 k-points, 1 k-point for the optics, 29 empty bands): 27 s on 4 vCPUs (Intel Xeon).", "Together these used 13 vCPU-minutes."]}}